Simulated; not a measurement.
{"formula": "K8O3Br2", "space_group": "C2/m", "property": "band gap", "method": {"name": "HSE06, without phonons or spin–orbit coupling, but for the values that name the coupling", "program": "dft", "known_error": "In our tests on 150 semiconductors to which it gave 1 to 4 eV, HSE06 missed the measured gap by 0.3 eV on average, and was up to about 1 eV too narrow in ionic ones."}, "notes": ["Coordinates of k are in the reciprocal axes of the conventional cell."], "values": {"band_gap_eV": 2.09, "gap_type": "indirect", "valence_top_at": "zone-boundary point k = (0.5, 0.5, 0)", "conduction_bottom_at": "Γ", "least_direct_gap_eV": 2.12, "least_direct_gap_at": "Γ", "band_gap_with_spin_orbit_eV": 2.09}, "structure": {"cell": {"a": 15.345, "b": 8.126, "c": 6.88, "beta": 109.58}, "sites": [["K", "4i", 0.0879, 0, 0.4009], ["K", "4i", 0.3945, 0, 0.5144], ["K", "8j", 0.0946, 0.2132, 0.8826], ["O", "2a", 0, 0, 0], ["O", "4h", 0, 0.2585, 0.5], ["Br", "4i", 0.2747, 0, 0.8353]], "relaxed_in": "r²SCAN+rVV10", "starting_structure": "a calculated one from the Alexandria database"}, "ground_state": {"method": "r²SCAN+rVV10", "program": "dft", "energy_above_hull_meV_per_atom": 53, "band_gap_eV": 1.17, "magnetic_order": "none"}, "notes_on_the_results": {"notes": ["Spin–orbit coupling doesn't change the gap in r²SCAN on this structure, and so is taken not to change HSE06's."]}, "run_times": {"this_property": ["HSE06 single point with band energies (13 atoms, 48 k-points, bands at 3 k-points): 55 s on 32 vCPUs (Intel Xeon).", "r²SCAN single point (13 atoms, 30 k-points): 14 s on 4 vCPUs (Intel Xeon).", "r²SCAN single point (13 atoms, 120 k-points): 9 s on 16 vCPUs (Intel Xeon).", "r²SCAN single point with band energies (13 atoms, 30 k-points, bands at 77 k-points): 16 s on 16 vCPUs (Intel Xeon).", "r²SCAN single point with band energies (13 atoms, 30 k-points, bands at 20 k-points): 27 s on 4 vCPUs (Intel Xeon).", "r²SCAN+SOC single point with band energies (13 atoms, 30 k-points, with a search for the band edges over many further k-points): 30 s on 16 vCPUs (Intel Xeon).", "Together these used 47 vCPU-minutes.", "Of these, the runs added for a study of the band edges with spin–orbit coupling (methods run: r²SCAN, r²SCAN+SOC) used 17 vCPU-minutes.", "A calculation may also rest on runs that weren't added for it."]}}